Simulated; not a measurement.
{"formula": "CsBeP", "space_group": "C2/m", "property": "band gap", "method": {"name": "HSE06, without phonons or spin–orbit coupling, but for the values that name the coupling", "program": "dft", "known_error": "In our tests on 150 semiconductors to which it gave 1 to 4 eV, HSE06 missed the measured gap by 0.3 eV on average, and was up to about 1 eV too narrow in ionic ones."}, "notes": ["HSE06's band edges were sought on its k-mesh, at points where the ground state's bands lie at or near their edges, and where its own levels pointed to a narrower gap. So a place that symmetry doesn't fix is usually taken from those bands, and is only rough.", "Coordinates of k are in the reciprocal axes of the conventional cell."], "values": {"band_gap_eV": 2.48, "gap_type": "indirect", "valence_top_at": "Γ", "conduction_bottom_at": "near k = (0.31, 0.5, 0.19)", "least_direct_gap_eV": 2.8, "least_direct_gap_at": "near k = (0.42, 0.42, 0.31)", "band_gap_with_spin_orbit_eV": 2.48}, "structure": {"cell": {"a": 13.701, "b": 3.756, "c": 6.509, "beta": 107.32}, "sites": [["Cs", "4i", 0.0899, 0, 0.3121], ["Be", "4i", 0.215, 0, 0.9223], ["P", "4i", 0.3541, 0, 0.1854]], "relaxed_in": "r²SCAN+rVV10", "starting_structure": "a calculated one from the Open Quantum Materials Database"}, "ground_state": {"method": "r²SCAN+rVV10", "program": "dft", "energy_above_hull_meV_per_atom": 0, "band_gap_eV": 2.05, "magnetic_order": "none"}, "notes_on_the_results": {"notes": ["Spin–orbit coupling doesn't change the gap in r²SCAN on this structure, and so is taken not to change HSE06's."]}, "run_times": {"this_property": ["HSE06 single point with band energies (6 atoms, 72 k-points, bands at 7 k-points): 15 s on 16 vCPUs (Intel Xeon).", "r²SCAN single point, 2 runs (6 atoms): 4 s (72 k-points) and 7 s (240 k-points) on 4 vCPUs (Intel Xeon).", "r²SCAN single point with band energies, 3 runs (6 atoms, 72 k-points): from 5 s (bands at 54 k-points) to 7 s (bands at 113 k-points) on 4 vCPUs (Intel Xeon), summing to 17 s.", "r²SCAN+SOC single point with band energies (6 atoms, 72 k-points, with a search for the band edges over many further k-points): 11 s on 16 vCPUs (Intel Xeon).", "Together these used 8.8 vCPU-minutes.", "Of these, the runs added for a study of the band edges with spin–orbit coupling (methods run: r²SCAN, r²SCAN+SOC) used 4.8 vCPU-minutes.", "A calculation may also rest on runs that weren't added for it."]}}